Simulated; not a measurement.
{"formula": "Sr3N2", "space_group": "R-3", "property": "relaxed structure and formation energy", "method": {"name": "r²SCAN", "program": "dft", "known_error": "On compounds other than oxides and halides in our tests, it missed measured formation enthalpies by 0.06 eV per atom and volumes by 1.6% on average. Its competing phases and elements may have used any of our builds. Put on one zero, their energies agreed within 0.13 meV per atom in nine of ten, but about one magnetic run in fifty ended in another state."}, "notes": ["A learned potential took the relaxation's first steps, and DFT finished it. No distortion of lower symmetry was looked for, except any that an order of spins or orbitals brings, so the crystal may be unstable against one.", "The hull is built from a list of measured and predicted phases of these elements, in the same method. Most of those were relaxed by a learned potential and then loosely by DFT, which in a few left the potential's cell as it was.", "A label such as N1 counts that element's sites, in the structure's order.", "The formation energy is relative to fcc Sr (ferromagnetic in r²SCAN, unlike the real metal; the moments lower that metal by about 8 meV per Sr atom) and N₂ molecules."], "caution": "Some of these results are doubtful; see the notes after them.", "values": {"formation_energy_eV_per_atom": -0.632, "energy_above_hull_meV_per_atom": 49, "cohesive_energy_eV_per_atom": 3.62, "band_gap_eV": 0.0, "states_at_fermi_level_per_eV_per_atom": 0.03, "unenhanced_sommerfeld_coefficient_mJ_per_K2_per_mol_of_atoms": 0.07, "density_g_per_cm3": 4.05, "volume_Å3_per_atom": 23.87, "magnetic_order": "none", "dimensions_of_bonding": 3, "is_polar": false, "nearest_neighbours_Å": {"Sr–N": 2.55}, "neighbours": {"Sr": "4 N at 2.55 to 2.69 Å [SrN₄, with angles of 83 to 137°]", "N1": "6 Sr at 2.69 Å", "N2": "6 Sr at 2.63 Å", "N3": "6 Sr (3 at 2.55 and 3 at 2.66 Å)"}, "shortest_distances_of_other_pairs_Å": {"Sr–Sr": 3.45}, "lowest_mixture_of_other_formulas": [{"formula": "Sr2N", "space_group": "R-3m", "share_of_atoms": 0.6, "formation_energy_eV_per_atom": -0.683, "structure_is_from": "the Materials Project"}, {"formula": "SrN", "space_group": "C2/m", "share_of_atoms": 0.4, "formation_energy_eV_per_atom": -0.679, "structure_is_from": "the Materials Project"}], "energy_above_that_mixture_meV_per_atom": 49}, "measured": ["Measured on Sr3N2 (phase not stated): formation enthalpy -394 kJ/mol (298 K).", "Measured on Sr3N2 (phase not stated): formation enthalpy -92 kcal/mol, or -0.798 eV/atom (298 K).", "Measured on Sr3N2 (phase not stated): formation enthalpy -93.4 kcal/mol (298 K)."], "structure": {"cell": {"a": 6.622, "c": 18.857}, "sites": [["Sr", "18f", 0.0124, 0.3084, 0.0954], ["N", "3a", 0, 0, 0], ["N", "3b", 0, 0, 0.5], ["N", "6c", 0, 0, 0.1885]], "relaxed_in": "r²SCAN", "before_relaxation": {"source": "a calculated one from the Alexandria database", "space_group": "R-3", "cell": {"a": 6.654, "c": 19.009}, "sites": [["Sr", "18f", 0.0114, 0.3094, 0.095], ["N", "3a", 0, 0, 0], ["N", "3b", 0, 0, 0.5], ["N", "6c", 0, 0, 0.1872]]}}, "notes_on_the_results": {"notes": ["The states at the Fermi level are averaged over about 0.1 eV. Its bands overlap so little that this average may be what gives it most of them, so they and the Sommerfeld coefficient are only rough.", "Through its 4 N, Sr shares edges with 5 Sr, and corners with 10 Sr (Sr–N–Sr 96 to 180°).", "Another structure of this formula, one from the Materials Project in space group Ia-3, lies 29 meV per atom below the crystal. That structure has a formation energy of −0.661 eV per atom and 23.0 Å³ per atom, and is listed with 40 atoms in its primitive cell. On its own mesh of k-points, that structure's gap is 0.7 eV in r²SCAN (a full calculation, which looks between those k-points, may find it up to 1 eV narrower, or closed).", "No moments survive from a start with parallel spins.", "Any gap is under 0.05 eV, as the valence and conduction bands touch or nearly do.", "Its bands, in r²SCAN, touch or overlap only slightly, and that functional can close a real gap."]}, "run_times": {"relaxation_and_ground_state": ["The learned potential PET-MAD, first guess at the structure, which DFT may not use (10 atoms): 11 s on 4 vCPUs (AMD EPYC).", "r²SCAN single point, 3 runs (10 atoms): from 11 s (162 k-points, light settings) to 21 s (162 k-points, spin-polarised, light settings) on 4 vCPUs (AMD EPYC), summing to 44 s.", "r²SCAN single point (10 atoms, 432 k-points): 9 s on 16 vCPUs (AMD EPYC).", "r²SCAN relaxation (10 atoms, 196 k-points, 5 steps): 10 s on 16 vCPUs (AMD EPYC).", "r²SCAN single point with band energies, 2 runs (10 atoms, 6×6×6 k-mesh): 5 s (bands at 172 k-points) and 15 s (bands at 604 k-points) on 16 vCPUs (AMD EPYC).", "r²SCAN single point with band energies (10 atoms, 6×6×6 k-mesh, bands at 10 k-points): 13 s on 4 vCPUs (AMD EPYC).", "Together these used 15 vCPU-minutes."]}}